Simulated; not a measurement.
{"formula": "C22H32CdN12O10", "space_group": "P-1", "property": "electric field gradients and quadrupole couplings", "method": {"name": "r²SCAN+rVV10", "program": "dft", "known_error": "In our tests on 74 crystals, 83 quadrupole couplings of various elements lay typically 10% from the measured ones, and within 25% four times in five, though small ones can be far off."}, "notes": ["The gradients are for atoms at rest. Vzz is the tensor's principal value of largest size. A coupling is the size of eQVzz/h, for the isotope's tabulated quadrupole moment Q (Stone, IAEA, INDC(NDS)-0833, 2021). A site's number counts its element's sites in the structure's order.", "Our tests had no ²H, and no ¹⁴N in a molecule. Where water or a CH₃, NH₃ or NH₄ group turns, a measured coupling is an average, and can be far smaller.", "The remaining notes are on the crystal's structure and ground state.", "In a crystal of molecules, the gap in r²SCAN+rVV10 was typically 35 to 45% narrower than by G₀W₀ in our tests."], "caution": "Some of these results are doubtful; see the notes after them.", "structure": {"cell": {"a": 8.479, "b": 8.82, "c": 10.583, "alpha": 107.53, "beta": 107.1, "gamma": 102.75}, "sites": [["Cd", "1a", 0, 0, 0], ["C", "2i", 0.1148, 0.7119, 0.4503], ["C", "2i", 0.1343, 0.2319, 0.4966], ["C", "2i", 0.1812, 0.5003, 0.666], ["C", "2i", 0.2277, 0.6039, 0.1109], ["C", "2i", 0.2928, 0.4942, 0.0347], ["C", "2i", 0.3578, 0.556, 0.6905], ["C", "2i", 0.3786, 0.1643, 0.4498], ["C", "2i", 0.4359, 0.4482, 0.621], ["C", "2i", 0.4431, 0.2725, 0.8754], ["C", "2i", 0.4622, 0.5557, 0.04], ["C", "2i", 0.478, 0.828, 0.193], ["O", "2i", 0.0343, 0.8758, 0.1658], ["O", "2i", 0.0377, 0.0899, 0.4084], ["O", "2i", 0.1055, 0.2583, 0.1863], ["O", "2i", 0.2719, 0.0279, 0.0099], ["O", "2i", 0.4086, 0.5168, 0.3625], ["N", "2i", 0.0697, 0.342, 0.5712], ["N", "2i", 0.1442, 0.6258, 0.7454], ["N", "2i", 0.2973, 0.7569, 0.8173], ["N", "2i", 0.3155, 0.7687, 0.1872], ["N", "2i", 0.3139, 0.2875, 0.5264], ["N", "2i", 0.4262, 0.7187, 0.7865], ["H", "2i", 0.0236, 0.3111, 0.2161], ["H", "2i", 0.0422, 0.9581, 0.256], ["H", "2i", 0.1332, 0.7688, 0.3749], ["H", "2i", 0.0981, 0.5574, 0.1111], ["H", "2i", 0.1484, 0.856, 0.1869], ["H", "2i", 0.157, 0.6022, 0.4315], ["H", "2i", 0.19, 0.8036, 0.5601], ["H", "2i", 0.2231, 0.3432, 0.2385], ["H", "2i", 0.2099, 0.3631, 0.9738], ["H", "2i", 0.2999, 0.9383, 0.9474], ["H", "2i", 0.3111, 0.214, 0.8651], ["H", "2i", 0.3258, 0.0435, 0.4556], ["H", "2i", 0.3792, 0.1181, 0.0864], ["H", "2i", 0.339, 0.1485, 0.3375], ["H", "2i", 0.4527, 0.0372, 0.7465], ["H", "2i", 0.4793, 0.7876, 0.498]], "relaxed_in": "r²SCAN+rVV10", "starting_structure": "a measured one from the Crystallography Open Database"}, "values": {"sites": {"Cd": {"Vzz_1e21_V_per_m2": 3.3, "asymmetry": 0.75}, "C1": {"Vzz_1e21_V_per_m2": 3.88, "asymmetry": 0.1}, "C2": {"Vzz_1e21_V_per_m2": 1.69, "asymmetry": 1.0}, "C3": {"Vzz_1e21_V_per_m2": -1.95, "asymmetry": 0.17}, "C4": {"Vzz_1e21_V_per_m2": 3.04, "asymmetry": 0.6}, "C5": {"Vzz_1e21_V_per_m2": 3.14, "asymmetry": 0.13}, "C6": {"Vzz_1e21_V_per_m2": 0.85, "asymmetry": 0.82}, "C7": {"Vzz_1e21_V_per_m2": 3.76, "asymmetry": 0.16}, "C8": {"Vzz_1e21_V_per_m2": 2.83, "asymmetry": 0.95}, "C9": {"Vzz_1e21_V_per_m2": 3.01, "asymmetry": 0.1}, "C10": {"Vzz_1e21_V_per_m2": 3.3, "asymmetry": 0.37}, "C11": {"Vzz_1e21_V_per_m2": 2.88, "asymmetry": 0.65}, "O1": {"Vzz_1e21_V_per_m2": -11.3, "asymmetry": 0.89, "isotope": "17O", "quadrupole_coupling_size_MHz": 6.98, "highest_NQR_line_MHz": 1.88}, "O2": {"Vzz_1e21_V_per_m2": -13.1, "asymmetry": 0.64, "isotope": "17O", "quadrupole_coupling_size_MHz": 8.08, "highest_NQR_line_MHz": 2.27}, "O3": {"Vzz_1e21_V_per_m2": -14.0, "asymmetry": 0.64, "isotope": "17O", "quadrupole_coupling_size_MHz": 8.67, "highest_NQR_line_MHz": 2.43}, "O4": {"Vzz_1e21_V_per_m2": -13.8, "asymmetry": 0.63, "isotope": "17O", "quadrupole_coupling_size_MHz": 8.55, "highest_NQR_line_MHz": 2.41}, "O5": {"Vzz_1e21_V_per_m2": -13.5, "asymmetry": 0.48, "isotope": "17O", "quadrupole_coupling_size_MHz": 8.34, "highest_NQR_line_MHz": 2.4}, "N1": {"Vzz_1e21_V_per_m2": -8.48, "asymmetry": 0.05, "Vzz_axis": "at 90° to its shortest bond (to C)", "isotope": "14N", "quadrupole_coupling_size_MHz": 4.19, "highest_NQR_line_MHz": 3.19}, "N2": {"Vzz_1e21_V_per_m2": -6.92, "asymmetry": 0.92, "Vzz_axis": "at 41° to its shortest bond (to C)", "isotope": "14N", "quadrupole_coupling_size_MHz": 3.42, "highest_NQR_line_MHz": 3.35}, "N3": {"Vzz_1e21_V_per_m2": -7.97, "asymmetry": 0.78, "Vzz_axis": "at 54° to its shortest bond (to N)", "isotope": "14N", "quadrupole_coupling_size_MHz": 3.94, "highest_NQR_line_MHz": 3.73}, "N4": {"Vzz_1e21_V_per_m2": -8.59, "asymmetry": 0.28, "Vzz_axis": "at 58° to its shortest bond (to C)", "isotope": "14N", "quadrupole_coupling_size_MHz": 4.25, "highest_NQR_line_MHz": 3.48}, "N5": {"Vzz_1e21_V_per_m2": -7.71, "asymmetry": 0.13, "Vzz_axis": "at 90° to its shortest bond (to C)", "isotope": "14N", "quadrupole_coupling_size_MHz": 3.81, "highest_NQR_line_MHz": 2.99}, "N6": {"Vzz_1e21_V_per_m2": -7.9, "asymmetry": 0.44, "Vzz_axis": "at 63° to its shortest bond (to N)", "isotope": "14N", "quadrupole_coupling_size_MHz": 3.9, "highest_NQR_line_MHz": 3.35}, "H1": {"Vzz_1e21_V_per_m2": 2.98, "asymmetry": 0.18, "isotope": "2H", "quadrupole_coupling_size_MHz": 0.206, "highest_NQR_line_MHz": 0.164}, "H2": {"Vzz_1e21_V_per_m2": 3.31, "asymmetry": 0.11, "isotope": "2H", "quadrupole_coupling_size_MHz": 0.229, "highest_NQR_line_MHz": 0.178}, "H3": {"Vzz_1e21_V_per_m2": 2.73, "asymmetry": 0.07, "isotope": "2H", "quadrupole_coupling_size_MHz": 0.189, "highest_NQR_line_MHz": 0.145}, "H4": {"Vzz_1e21_V_per_m2": 2.79, "asymmetry": 0.07, "isotope": "2H", "quadrupole_coupling_size_MHz": 0.193, "highest_NQR_line_MHz": 0.148}, "H5": {"Vzz_1e21_V_per_m2": 2.89, "asymmetry": 0.12, "isotope": "2H", "quadrupole_coupling_size_MHz": 0.2, "highest_NQR_line_MHz": 0.156}, "H6": {"Vzz_1e21_V_per_m2": 2.75, "asymmetry": 0.08, "isotope": "2H", "quadrupole_coupling_size_MHz": 0.19, "highest_NQR_line_MHz": 0.146}, "H7": {"Vzz_1e21_V_per_m2": 2.78, "asymmetry": 0.08, "isotope": "2H", "quadrupole_coupling_size_MHz": 0.192, "highest_NQR_line_MHz": 0.148}, "H8": {"Vzz_1e21_V_per_m2": 3.46, "asymmetry": 0.14, "isotope": "2H", "quadrupole_coupling_size_MHz": 0.239, "highest_NQR_line_MHz": 0.187}, "H9": {"Vzz_1e21_V_per_m2": 2.74, "asymmetry": 0.08, "isotope": "2H", "quadrupole_coupling_size_MHz": 0.189, "highest_NQR_line_MHz": 0.145}, "H10": {"Vzz_1e21_V_per_m2": 3.01, "asymmetry": 0.16, "isotope": "2H", "quadrupole_coupling_size_MHz": 0.208, "highest_NQR_line_MHz": 0.164}, "H11": {"Vzz_1e21_V_per_m2": 2.83, "asymmetry": 0.08, "isotope": "2H", "quadrupole_coupling_size_MHz": 0.196, "highest_NQR_line_MHz": 0.151}, "H12": {"Vzz_1e21_V_per_m2": 2.81, "asymmetry": 0.07, "isotope": "2H", "quadrupole_coupling_size_MHz": 0.194, "highest_NQR_line_MHz": 0.149}, "H13": {"Vzz_1e21_V_per_m2": 3.08, "asymmetry": 0.15, "isotope": "2H", "quadrupole_coupling_size_MHz": 0.213, "highest_NQR_line_MHz": 0.168}, "H14": {"Vzz_1e21_V_per_m2": 2.73, "asymmetry": 0.07, "isotope": "2H", "quadrupole_coupling_size_MHz": 0.189, "highest_NQR_line_MHz": 0.145}, "H15": {"Vzz_1e21_V_per_m2": 2.82, "asymmetry": 0.07, "isotope": "2H", "quadrupole_coupling_size_MHz": 0.195, "highest_NQR_line_MHz": 0.15}, "H16": {"Vzz_1e21_V_per_m2": 2.8, "asymmetry": 0.07, "isotope": "2H", "quadrupole_coupling_size_MHz": 0.193, "highest_NQR_line_MHz": 0.148}}}, "ground_state": {"method": "r²SCAN+rVV10", "program": "dft", "energy_above_hull_meV_per_atom": 178, "magnetic_order": "none"}, "notes_on_the_results": {"notes": ["By Löwdin's projections, N1's p orbital along the axis of Vzz holds 1.56 electrons, and the two across it 1.18 each on average; N3's p orbital along the axis of Vzz holds 1.44 electrons, and the two across it 1.09 each on average; N4's p orbital along the axis of Vzz holds 1.57 electrons, and the two across it 1.16 each on average. These counts move charge from anions to cations, so they compare only between sites with like neighbours, and to about 0.03 electron. In our tests such counts followed large changes of a gradient, but not always those of about 10%.", "Where the asymmetry is near 1, Vzz's sign and axis say little.", "The remaining notes are on the crystal's structure and ground state.", "Its volume ends 6% smaller than in the measured structure from which it began. The calculation leaves out thermal and zero-point expansion."]}, "run_times": {"this_property": ["r²SCAN+rVV10 single point with electric field gradients (77 atoms, 72 k-points): 28 s on 16 vCPUs (AMD EPYC).", "r²SCAN+rVV10 single point (77 atoms, 72 k-points): 62 s on 16 vCPUs (AMD EPYC).", "Together these used 24 vCPU-minutes."]}}